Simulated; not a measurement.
{"material": "Tb on AlAs(001)", "family": "semiconductors under one contact", "design": {"semiconductor": "AlAs", "face": "(001)", "contact": "Tb"}, "name": "Tb on AlAs(001)", "semiconductor": "AlAs", "semiconductor_face": "(001)", "contact": "Tb", "contact_structure": "hcp", "contact_space_group": "P6_3/mmc", "spin": "none, so any magnetic order is left out", "terminating_element": null, "segregated_element": null, "method": "Periodic cells of alternating semiconductor and contact, each with two interfaces and its own orientation of the contact, which takes the strain. The learned potential PET-MAD chose each cell's endings and arrangement. Our DFT code then relaxed all but the semiconductor's middle in r²SCAN (PAW, 480 eV). A barrier joins r²SCAN's Fermi level to the bulk's HSE06 band edges through the electrostatic potential in that middle, with spin–orbit coupling in the valence edge. It and the interface energy are means of the cell's two interfaces. The interface energy is against the bulk semiconductor and the strained contact, whose strain energy is the learned potential's, at the chemical potentials given, which are in the middle of any range that is left free, and against the pure element for any added atoms. That with no reservoir has each cell at the potentials that favour it least, of those that the two crystals allow. A relaxation has settled once its forces are under 0.12 eV/Å and the next step promises under 0.03 eV, or once they are under 0.35 eV/Å and two steps have gained under 0.03 eV.", "check_against_measurements": {"summary": "The calculated electron barriers were compared with 84 published values, for cleanly laid metals and a few silicides on 16 semiconductors, and their difference between two semiconductors under one contact was 0.42 eV off (root mean square), or 0.38 eV without two partly finished cases. Diamond, SiC, GaN and ZnO were then set aside, as their barriers had been 0.6 to 1.2 eV off in separate checks of changing the contact, and on the other eleven it was 0.30 eV off, against 0.58 eV for predicting none, with barriers that were 0.16 eV too low on average, and nearly 0.4 eV on ZnS, ZnTe and CdTe. The difference between two contacts on one III–V crystal was worse than predicting none, and so was that between two nitrides or other such compounds on Si or Ge. On Ge, counting a later comparison, six of the seven contacts that were calculated under 0.35 eV measure 0.49 to 0.60. The ordered alloys, InAs, GaSb, AlSb, AlP, BP, BAs, BeTe, CdSe, the polar faces of CdS, compound contacts on any of these but Si and Ge, hole barriers, interface energies and the effect of changing the face are unchecked.", "properties": {"electron barrier": {"bar": "missed, with an error in a change of 0.42 eV, against a bar of 0.40 and 1.50 for predicting no change, once two partly finished cases are counted", "least_change_taken_as_resolved": "0.45 eV"}}, "failed": {"a barrier's change between two contacts on one III–V crystal": "an error in a change of 0.22 eV, against a bar of 0.40 and 0.17 for predicting no change", "a barrier's change between two nitrides or other such compounds on Si or Ge": "an error in a change of 0.36 eV, against a bar of 0.40 and 0.26 for predicting no change"}}, "known_limit": "Where our DFT code holds a lanthanide's 4f shell in the core, it uses pslibrary's PAW files with an added f projector. That projector was set by agreement with VASP, so a repeat in VASP isn't wholly independent.", "notes": ["arsenic's chemical potential is against its layers as r²SCAN relaxed them, which lie much further apart than in grey arsenic", "the 4f electrons of Tb are held in the core, as for a trivalent atom", "every interface is clean and at 0 K; the search lets the outer 3 to 4 Å of each crystal mix, which for a reactive metal can take up most or all of the contact, as that may be only 11 Å thick", "the search is short and can miss the lowest arrangement, and the barriers have no image lowering or band bending", "the k-mesh is shifted to leave out the zone's centre, so states at a band's very edge aren't sampled; a negative barrier means that the Fermi level lies in the band, and its size is rough", "VASP supplied the band edges' small steps from the k-mesh to the true extrema, and the spin–orbit shift", "the learned potential was given Y in place of Tb"], "caution": "Some of these results are doubtful; see the notes after them.", "electron_barrier_eV": 0.52, "hole_barrier_eV": 1.48, "hse06_band_gap_eV": 1.99, "interface_energy_J_per_m2": -2.03, "interface_energy_with_no_reservoir_J_per_m2": -1.57, "values_are": "means over the cells", "cells_without_a_result": 0, "barrier_standard_error_eV": 0.1, "barrier_standard_error_is": "from the 0.14 eV by which such a contact's cells usually scatter", "chemical_potentials_against_the_elements_eV": {"Al": -0.63, "As": -0.63, "Tb": 0.0}, "cells": [{"contact_face": "(10-10)", "contact_strains_percent": [3.6, 0.9], "area_angstrom2": 64.4, "formula": "Al32As38Tb28", "electron_barrier_eV": 0.59, "hole_barrier_eV": 1.41, "interface_energy_J_per_m2": -1.99, "rough_electron_barriers_at_the_semiconductors_upper_and_lower_faces_from_the_field_in_its_middle_eV": [0.5, 0.68], "k_mesh": [6, 2, 1], "largest_force_eV_per_angstrom": 0.057, "relaxation_settled": true, "thickest_mixed_layer_angstrom": 4.3, "contact_atoms": 28, "contact_atoms_over_3.6_angstrom_from_the_semiconductors": 6, "structure_from_the_learned_potential": {"lattice_angstrom": [[4.014, 4.014, 0.0], [-8.028, 8.028, 0.0], [-2.944, 3.943, 37.632]], "species": ["Tb", "Tb", "Tb", "As", "As", "As", "Tb", "Tb", "Tb", "As", "As", "Tb", "Tb", "As", "Al", "Al", "Al", "Al", "As", "As", "As", "As", "Al", "Al", "Al", "Al", "As", "As", "As", "As", "Al", "Al", "Al", "Al", "As", "As", "As", "As", "Al", "Al", "Al", "Al", "As", "As", "As", "As", "Al", "Al", "Al", "Al", "As", "As", "As", "As", "Al", "Al", "Al", "Al", "As", "As", "As", "As", "Al", "Al", "Al", "Al", "As", "As", "As", "As", "Al", "Tb", "Tb", "Al", "Tb", "Al", "Al", "As", "As", "Tb", "Tb", "As", "As", "Tb", "Tb", "Tb", "Tb", "Tb", "Tb", "Tb", "Tb", "Tb", "Tb", "Tb", "Tb", "Tb", "Tb", "Tb"], "cartesian_positions_angstrom": [[-0.59, 7.954, -16.693], [1.828, 5.57, -15.119], [-3.132, 10.476, -14.967], [-1.039, 6.358, -14.387], [0.335, 1.097, -13.988], [2.246, 2.992, -14.019], [-3.238, 4.803, -13.747], [-0.123, 3.71, -12.555], [-5.368, 8.458, -12.481], [1.319, 6.379, -12.065], [-3.05, 9.983, -12.021], [-1.54, 7.555, -11.793], [3.205, 4.07, -11.565], [-3.881, 6.038, -11.292], [1.211, 2.116, -10.114], [-1.538, 2.313, -9.797], [-1.782, 5.402, -10.022], [-5.864, 6.054, -9.857], [1.999, 4.064, -8.671], [-1.945, 7.884, -8.675], [-6.076, 8.146, -8.646], [-2.073, 3.964, -8.17], [-4.004, 8.045, -7.238], [3.991, 3.985, -7.146], [0.078, 4.028, -7.057], [-0.158, 8.03, -6.997], [0.017, 1.979, -5.7], [-0.001, 6.016, -5.638], [-4.037, 6.083, -5.709], [-4.006, 10.008, -5.733], [-2.007, 10.034, -4.257], [2.007, 2.007, -4.257], [-2.007, 2.007, -4.257], [-2.007, 6.021, -4.257], [-6.021, 8.028, -2.838], [2.007, 4.014, -2.838], [-2.007, 4.014, -2.838], [-2.007, 8.028, -2.838], [0.0, 8.028, -1.419], [-4.014, 8.028, -1.419], [0.0, 0.0, -1.419], [0.0, 4.014, -1.419], [-4.014, 6.021, 0.0], [-4.014, 10.034, 0.0], [0.0, 2.007, 0.0], [0.0, 6.021, 0.0], [-2.007, 2.007, 1.419], [-2.007, 6.021, 1.419], [-2.007, 10.034, 1.419], [2.007, 2.007, 1.419], [-2.007, 4.014, 2.838], [-2.007, 8.028, 2.838], [-6.021, 8.028, 2.838], [2.007, 4.014, 2.838], [0.0, 0.0, 4.257], [0.0, 4.014, 4.257], [-4.014, 4.014, 4.257], [-4.014, 8.028, 4.257], [-0.028, 1.998, 5.687], [0.016, 6.016, 5.672], [-4.005, 6.023, 5.677], [-4.002, 10.045, 5.748], [-1.982, 6.036, 7.052], [-6.077, 9.906, 7.102], [1.981, 6.012, 7.112], [-5.948, 6.145, 7.144], [-2.077, 8.055, 8.487], [-1.83, 4.034, 8.537], [2.131, 3.943, 8.619], [-6.009, 8.057, 8.814], [0.004, 7.825, 9.8], [-3.943, 9.922, 9.801], [0.096, 2.137, 10.108], [0.704, 5.348, 10.1], [-2.288, 6.125, 10.655], [2.526, 4.276, 11.693], [-1.754, 8.564, 12.433], [-5.518, 9.919, 12.182], [-0.505, 4.405, 12.162], [1.041, 7.0, 12.636], [-6.801, 7.432, 12.738], [-4.001, 6.387, 12.936], [-0.99, 1.08, 14.027], [0.984, 3.127, 14.355], [-1.624, 5.905, 14.525], [-4.233, 8.731, 14.74], [-4.921, 5.246, 15.491], [-2.359, 2.605, 15.995], [-7.603, 7.955, 16.186], [-0.296, 4.578, 17.858], [-2.837, 7.173, 17.706], [-5.621, 9.954, 18.175], [-3.627, 3.951, 18.953], [-5.972, 6.28, 18.783], [-1.27, 1.558, 19.082], [-1.496, 5.834, 21.115], [-4.126, 8.462, 20.927], [1.146, 3.179, 21.2]]}, "structure_relaxed_in_r2scan": {"lattice_angstrom": [[4.014, 4.014, 0.0], [-8.028, 8.028, 0.0], [-2.974, 3.83, 37.517]], "species": ["Tb", "Tb", "Tb", "As", "As", "As", "Tb", "Tb", "Tb", "As", "As", "Tb", "Tb", "As", "Al", "Al", "Al", "Al", "As", "As", "As", "As", "Al", "Al", "Al", "Al", "As", "As", "As", "As", "Al", "Al", "Al", "Al", "As", "As", "As", "As", "Al", "Al", "Al", "Al", "As", "As", "As", "As", "Al", "Al", "Al", "Al", "As", "As", "As", "As", "Al", "Al", "Al", "Al", "As", "As", "As", "As", "Al", "Al", "Al", "Al", "As", "As", "As", "As", "Al", "Tb", "Tb", "Al", "Tb", "Al", "Al", "As", "As", "Tb", "Tb", "As", "As", "Tb", "Tb", "Tb", "Tb", "Tb", "Tb", "Tb", "Tb", "Tb", "Tb", "Tb", "Tb", "Tb", "Tb", "Tb"], "cartesian_positions_angstrom": [[-0.506, 8.117, -16.902], [1.619, 5.717, -14.998], [-2.842, 10.036, -14.78], [-1.377, 7.088, -14.382], [0.256, 0.782, -14.06], [2.407, 2.978, -14.088], [-3.117, 4.954, -13.763], [-0.071, 3.352, -12.623], [-5.379, 8.309, -12.503], [1.26, 6.251, -11.911], [-3.1, 9.829, -11.799], [-1.42, 7.436, -11.474], [3.178, 3.919, -11.485], [-3.958, 6.028, -11.225], [1.222, 1.994, -10.064], [-1.446, 2.118, -9.59], [-2.104, 4.539, -10.757], [-5.897, 6.04, -9.678], [2.022, 3.927, -8.591], [-1.976, 7.901, -8.569], [-6.045, 8.156, -8.53], [-2.044, 4.109, -8.364], [-3.97, 8.058, -7.154], [4.016, 3.983, -7.086], [0.041, 4.057, -7.111], [-0.093, 8.046, -7.053], [0.001, 2.019, -5.7], [0.008, 6.03, -5.654], [-4.022, 6.062, -5.68], [-4.01, 10.021, -5.669], [-2.007, 10.034, -4.257], [2.007, 2.007, -4.257], [-2.007, 2.007, -4.257], [-2.007, 6.021, -4.257], [-6.021, 8.028, -2.838], [2.007, 4.014, -2.838], [-2.007, 4.014, -2.838], [-2.007, 8.028, -2.838], [0.0, 8.028, -1.419], [-4.014, 8.028, -1.419], [0.0, 0.0, -1.419], [0.0, 4.014, -1.419], [-4.014, 6.021, 0.0], [-4.014, 10.034, 0.0], [0.0, 2.007, 0.0], [0.0, 6.021, 0.0], [-2.007, 2.007, 1.419], [-2.007, 6.021, 1.419], [-2.007, 10.034, 1.419], [2.007, 2.007, 1.419], [-2.007, 4.014, 2.838], [-2.007, 8.028, 2.838], [-6.021, 8.028, 2.838], [2.007, 4.014, 2.838], [0.0, 0.0, 4.257], [0.0, 4.014, 4.257], [-4.014, 4.014, 4.257], [-4.014, 8.028, 4.257], [-0.034, 1.999, 5.67], [0.022, 6.024, 5.664], [-4.004, 6.029, 5.671], [-3.999, 10.045, 5.714], [-1.979, 6.063, 7.056], [-6.065, 9.939, 7.076], [1.979, 6.007, 7.131], [-5.961, 6.166, 7.128], [-2.053, 8.091, 8.482], [-1.762, 4.037, 8.487], [2.165, 3.937, 8.61], [-6.03, 8.095, 8.726], [0.097, 7.778, 9.701], [-3.954, 9.91, 9.863], [0.097, 2.045, 10.095], [0.669, 5.295, 10.034], [-2.263, 6.144, 10.65], [2.507, 4.294, 11.753], [-1.878, 8.47, 12.566], [-5.62, 9.89, 12.175], [-0.464, 4.397, 12.127], [0.996, 7.048, 12.589], [-6.859, 7.356, 12.774], [-4.085, 6.266, 12.826], [-1.074, 1.102, 14.127], [0.939, 3.109, 14.37], [-1.693, 5.925, 14.472], [-4.243, 8.592, 14.746], [-5.002, 5.266, 15.468], [-2.532, 2.713, 16.073], [-7.653, 7.925, 16.274], [-0.238, 4.45, 17.895], [-2.724, 6.93, 17.72], [-5.557, 9.858, 18.16], [-3.682, 3.835, 19.107], [-5.915, 6.144, 18.749], [-1.332, 1.593, 19.01], [-1.574, 5.7, 21.057], [-4.116, 8.457, 20.863], [1.206, 3.142, 21.072]]}}, {"contact_face": "(10-10)", "contact_strains_percent": [-1.7, -4.3], "area_angstrom2": 96.7, "formula": "Al48As57Tb40", "electron_barrier_eV": 0.44, "hole_barrier_eV": 1.55, "interface_energy_J_per_m2": -2.08, "k_mesh": [4, 4, 1], "largest_force_eV_per_angstrom": 0.098, "relaxation_settled": true, "thickest_mixed_layer_angstrom": 4.8, "contact_atoms": 40, "contact_atoms_over_3.6_angstrom_from_the_semiconductors": 5, "structure_from_the_learned_potential": {"lattice_angstrom": [[4.014, 8.028, 0.0], [-8.028, 8.028, 0.0], [4.923, -1.115, 37.28]], "species": ["Tb", "Tb", "Tb", "Tb", "Tb", "As", "As", "Tb", "Tb", "Tb", "As", "As", "Tb", "Tb", "Tb", "As", "As", "As", "Tb", "Tb", "As", "Tb", "Al", "Al", "Al", "Al", "Al", "Al", "As", "As", "As", "As", "As", "As", "Al", "Al", "Al", "Al", "Al", "Al", "As", "As", "As", "As", "As", "As", "Al", "Al", "Al", "Al", "Al", "Al", "As", "As", "As", "As", "As", "As", "Al", "Al", "Al", "Al", "Al", "Al", "As", "As", "As", "As", "As", "As", "Al", "Al", "Al", "Al", "Al", "Al", "As", "As", "As", "As", "As", "As", "Al", "Al", "Al", "Al", "Al", "Al", "As", "As", "As", "As", "As", "As", "Al", "Al", "Al", "Al", "Al", "Al", "As", "As", "As", "As", "As", "As", "Al", "Al", "Al", "Al", "Al", "Tb", "Tb", "Tb", "Tb", "Al", "As", "As", "Tb", "Tb", "Tb", "As", "As", "As", "Tb", "As", "Tb", "Tb", "Tb", "As", "Tb", "Tb", "Tb", "Tb", "Tb", "Tb", "Tb", "Tb", "Tb", "Tb", "Tb", "Tb", "Tb", "Tb", "Tb"], "cartesian_positions_angstrom": [[-2.713, 7.116, -16.196], [-0.575, 2.289, -15.802], [-5.168, 11.711, -15.772], [0.574, 8.644, -15.681], [-5.596, 5.66, -15.302], [-2.916, 4.173, -15.386], [-4.87, 8.815, -15.243], [-2.201, 10.292, -14.841], [-0.228, 5.481, -14.496], [-4.735, 14.718, -14.193], [2.486, 9.147, -13.356], [1.913, 4.333, -13.163], [-6.601, 9.563, -12.876], [-3.474, 7.804, -12.73], [-2.88, 3.485, -12.598], [-6.126, 6.597, -12.546], [-1.292, 10.054, -12.158], [-1.48, 6.017, -11.992], [-3.488, 12.187, -11.941], [0.618, 8.012, -11.442], [-4.524, 9.729, -10.974], [0.346, 4.398, -10.721], [-1.359, 2.021, -10.191], [-5.433, 6.156, -10.107], [-5.218, 14.066, -10.063], [-2.323, 9.923, -9.912], [-2.744, 6.034, -9.833], [-6.524, 9.866, -9.574], [2.064, 8.051, -8.694], [-2.036, 12.076, -8.734], [-1.931, 4.001, -8.602], [-1.986, 7.982, -8.506], [-6.066, 7.834, -8.388], [1.999, 4.073, -8.445], [-4.009, 3.983, -7.225], [0.064, 8.045, -7.145], [3.96, 7.973, -7.06], [-3.961, 12.053, -7.134], [-4.01, 8.026, -7.043], [-0.014, 4.089, -7.024], [-0.006, 2.006, -5.702], [0.006, 6.092, -5.666], [0.007, 10.049, -5.734], [-4.007, 5.967, -5.716], [-4.001, 10.056, -5.692], [-4.035, 14.013, -5.662], [-2.007, 14.048, -4.257], [-6.021, 10.034, -4.257], [2.007, 6.021, -4.257], [-2.007, 2.007, -4.257], [-2.007, 6.021, -4.257], [-2.007, 10.034, -4.257], [-6.021, 8.028, -2.838], [2.007, 4.014, -2.838], [2.007, 8.028, -2.838], [-2.007, 4.014, -2.838], [-2.007, 8.028, -2.838], [-2.007, 12.041, -2.838], [-4.014, 4.014, -1.419], [-4.014, 8.028, -1.419], [-4.014, 12.041, -1.419], [0.0, 0.0, -1.419], [0.0, 4.014, -1.419], [0.0, 8.028, -1.419], [-4.014, 6.021, 0.0], [-4.014, 10.034, 0.0], [-4.014, 14.048, 0.0], [0.0, 2.007, 0.0], [0.0, 6.021, 0.0], [0.0, 10.034, 0.0], [2.007, 10.034, 1.419], [-2.007, 6.021, 1.419], [-2.007, 10.034, 1.419], [-6.021, 6.021, 1.419], [-6.021, 10.034, 1.419], [2.007, 6.021, 1.419], [-2.007, 4.014, 2.838], [-2.007, 8.028, 2.838], [-2.007, 12.041, 2.838], [-6.021, 8.028, 2.838], [2.007, 4.014, 2.838], [2.007, 8.028, 2.838], [0.0, 0.0, 4.257], [0.0, 4.014, 4.257], [0.0, 8.028, 4.257], [-4.014, 4.014, 4.257], [-4.014, 8.028, 4.257], [-4.014, 12.041, 4.257], [0.027, 1.997, 5.682], [0.044, 6.017, 5.657], [-0.013, 10.036, 5.68], [-4.012, 6.024, 5.714], [-4.06, 10.048, 5.719], [-4.037, 14.038, 5.72], [-2.026, 10.071, 7.065], [-1.997, 2.066, 7.034], [-1.942, 6.022, 7.046], [-6.04, 6.083, 7.126], [1.984, 5.962, 7.159], [-6.054, 10.074, 7.182], [2.003, 8.04, 8.504], [-1.803, 8.068, 8.473], [-1.816, 4.049, 8.48], [-2.121, 12.053, 8.581], [-5.996, 8.062, 8.639], [1.723, 4.015, 8.738], [-3.76, 7.361, 9.61], [-3.915, 4.443, 9.657], [-4.227, 12.247, 10.058], [0.053, 7.837, 10.131], [2.806, 6.713, 10.467], [-1.781, 2.136, 10.516], [-6.142, 6.209, 10.819], [-6.013, 9.953, 10.972], [-1.772, 10.464, 11.208], [0.624, 5.22, 11.178], [-3.956, 8.212, 11.94], [3.943, 8.062, 12.209], [-3.032, 5.411, 12.335], [-4.661, 12.992, 12.969], [0.954, 7.826, 12.984], [-2.116, 2.717, 13.239], [-1.748, 12.686, 13.392], [-5.847, 10.489, 13.732], [-5.993, 7.626, 14.137], [-1.508, 6.83, 14.206], [-0.005, 4.442, 14.173], [-3.027, 9.302, 14.535], [-0.02, 10.981, 15.173], [2.346, 6.083, 15.51], [-0.936, 1.203, 15.616], [-2.854, 12.784, 16.201], [-3.274, 6.1, 16.323], [-0.056, 7.747, 16.342], [-5.792, 10.85, 16.396], [0.825, 5.265, 18.025], [-1.734, 10.088, 18.126], [-4.084, 15.015, 18.227], [-2.314, 3.584, 18.374], [-4.784, 8.292, 18.174], [-4.341, 11.682, 19.374], [1.202, 8.553, 19.309], [-5.197, 5.241, 19.488], [0.546, 2.114, 19.483], [-1.862, 6.846, 19.661]]}, "structure_relaxed_in_r2scan": {"lattice_angstrom": [[4.014, 8.028, 0.0], [-8.028, 8.028, 0.0], [3.959, -1.677, 37.153]], "species": ["Tb", "Tb", "Tb", "Tb", "Tb", "As", "As", "Tb", "Tb", "Tb", "As", "As", "Tb", "Tb", "Tb", "As", "As", "As", "Tb", "Tb", "As", "Tb", "Al", "Al", "Al", "Al", "Al", "Al", "As", "As", "As", "As", "As", "As", "Al", "Al", "Al", "Al", "Al", "Al", "As", "As", "As", "As", "As", "As", "Al", "Al", "Al", "Al", "Al", "Al", "As", "As", "As", "As", "As", "As", "Al", "Al", "Al", "Al", "Al", "Al", "As", "As", "As", "As", "As", "As", "Al", "Al", "Al", "Al", "Al", "Al", "As", "As", "As", "As", "As", "As", "Al", "Al", "Al", "Al", "Al", "Al", "As", "As", "As", "As", "As", "As", "Al", "Al", "Al", "Al", "Al", "Al", "As", "As", "As", "As", "As", "As", "Al", "Al", "Al", "Al", "Al", "Tb", "Tb", "Tb", "Tb", "Al", "As", "As", "Tb", "Tb", "Tb", "As", "As", "As", "Tb", "As", "Tb", "Tb", "Tb", "As", "Tb", "Tb", "Tb", "Tb", "Tb", "Tb", "Tb", "Tb", "Tb", "Tb", "Tb", "Tb", "Tb", "Tb", "Tb"], "cartesian_positions_angstrom": [[-2.75, 6.98, -16.484], [-1.227, 2.467, -15.886], [-5.186, 11.903, -15.759], [0.481, 8.265, -15.532], [-5.892, 5.839, -15.199], [-3.378, 4.367, -15.124], [-4.516, 9.011, -15.161], [-1.82, 10.516, -15.019], [-0.425, 5.346, -14.294], [-5.02, 14.671, -13.556], [2.362, 9.31, -13.29], [1.808, 4.106, -13.109], [-6.642, 9.406, -13.046], [-3.391, 7.86, -12.819], [-3.114, 3.603, -12.42], [-6.079, 6.534, -12.407], [-1.41, 10.009, -12.196], [-1.572, 6.033, -11.85], [-3.49, 12.06, -12.066], [0.48, 8.051, -11.375], [-4.575, 9.64, -10.991], [0.266, 4.398, -10.701], [-1.378, 2.027, -10.141], [-5.408, 6.139, -9.998], [-5.352, 14.098, -10.181], [-2.409, 9.921, -9.922], [-2.759, 6.03, -9.708], [-6.534, 9.869, -9.569], [2.073, 8.045, -8.67], [-2.025, 12.05, -8.698], [-1.925, 3.999, -8.512], [-1.979, 8.022, -8.476], [-6.068, 7.855, -8.334], [2.033, 4.086, -8.484], [-4.017, 3.957, -7.188], [0.079, 8.049, -7.15], [3.949, 7.973, -7.048], [-3.96, 12.063, -7.147], [-4.009, 8.049, -7.028], [0.026, 4.091, -7.029], [-0.002, 2.011, -5.685], [0.014, 6.091, -5.656], [0.005, 10.032, -5.699], [-4.006, 5.971, -5.708], [-4.005, 10.077, -5.672], [-4.035, 14.009, -5.647], [-2.007, 14.048, -4.257], [-6.021, 10.034, -4.257], [2.007, 6.021, -4.257], [-2.007, 2.007, -4.257], [-2.007, 6.021, -4.257], [-2.007, 10.034, -4.257], [-6.021, 8.028, -2.838], [2.007, 4.014, -2.838], [2.007, 8.028, -2.838], [-2.007, 4.014, -2.838], [-2.007, 8.028, -2.838], [-2.007, 12.041, -2.838], [-4.014, 4.014, -1.419], [-4.014, 8.028, -1.419], [-4.014, 12.041, -1.419], [0.0, 0.0, -1.419], [0.0, 4.014, -1.419], [0.0, 8.028, -1.419], [-4.014, 6.021, 0.0], [-4.014, 10.034, 0.0], [-4.014, 14.048, 0.0], [0.0, 2.007, 0.0], [0.0, 6.021, 0.0], [0.0, 10.034, 0.0], [2.007, 10.034, 1.419], [-2.007, 6.021, 1.419], [-2.007, 10.034, 1.419], [-6.021, 6.021, 1.419], [-6.021, 10.034, 1.419], [2.007, 6.021, 1.419], [-2.007, 4.014, 2.838], [-2.007, 8.028, 2.838], [-2.007, 12.041, 2.838], [-6.021, 8.028, 2.838], [2.007, 4.014, 2.838], [2.007, 8.028, 2.838], [0.0, 0.0, 4.257], [0.0, 4.014, 4.257], [0.0, 8.028, 4.257], [-4.014, 4.014, 4.257], [-4.014, 8.028, 4.257], [-4.014, 12.041, 4.257], [0.05, 1.994, 5.663], [0.05, 6.023, 5.641], [0.013, 10.043, 5.668], [-4.013, 6.026, 5.709], [-4.025, 10.046, 5.706], [-4.02, 14.042, 5.7], [-1.993, 10.067, 7.07], [-1.967, 2.055, 7.033], [-1.938, 6.003, 7.046], [-6.042, 6.101, 7.134], [2.001, 5.965, 7.141], [-6.022, 10.055, 7.168], [2.09, 8.045, 8.48], [-1.736, 8.056, 8.448], [-1.759, 4.028, 8.454], [-2.081, 12.072, 8.566], [-5.968, 8.067, 8.631], [1.742, 4.003, 8.645], [-3.72, 7.344, 9.558], [-3.825, 4.445, 9.661], [-4.259, 12.228, 10.005], [0.15, 7.781, 10.06], [2.835, 6.697, 10.472], [-1.72, 2.149, 10.59], [-6.079, 6.146, 10.803], [-5.974, 9.928, 11.099], [-1.876, 10.371, 11.005], [0.701, 5.115, 11.08], [-3.843, 8.18, 11.887], [4.003, 7.993, 12.228], [-3.028, 5.395, 12.484], [-4.627, 12.861, 12.936], [1.005, 7.768, 12.909], [-2.065, 2.614, 13.361], [-1.818, 12.379, 13.242], [-5.875, 10.368, 14.003], [-5.685, 7.349, 13.965], [-1.383, 6.854, 14.382], [0.078, 4.427, 13.996], [-2.98, 9.524, 14.407], [0.057, 11.389, 15.263], [2.353, 6.121, 15.421], [-0.385, 1.091, 15.334], [-2.728, 13.136, 16.147], [-3.215, 6.426, 16.505], [0.316, 8.189, 16.148], [-5.552, 11.398, 16.63], [-0.192, 5.311, 17.582], [-2.106, 9.952, 17.817], [-4.764, 14.814, 18.239], [-2.825, 3.342, 18.526], [-5.487, 8.221, 17.709], [-4.066, 11.655, 19.585], [0.52, 8.326, 19.325], [-5.284, 5.251, 19.404], [0.116, 2.06, 19.144], [-2.487, 7.027, 19.844]]}}], "notes_on_the_results": {"notes": ["in cells 1 and 2 the two interfaces together are rich in the semiconductor's anions, as the search could choose among a face's endings and add atoms; a real contact with fewer to draw on could have another barrier", "in all of its cells the two crystals have mixed, so the interface isn't abrupt: the barrier there is that of the mixed layer found, and not of the contact's own crystal and face, and the interface energy includes the heat of that reaction, as far as this thin cell and short search let it go", "the search could add or remove atoms at the chemical potentials given, as if from a reservoir, and the interface energy includes what that gained; had the two crystals been their only source, with pure elements left over, the same cells would give −1.57 J/m², or less if those elements reacted in turn", "in cell 2 the thin contact has sheared, changed its structure or lost its order, as most atoms in its middle have left its crystal's sites, and the interface energy includes what that gained"]}, "run_times": ["structure search with the learned potential PET-MAD, 2 runs (98 to 145 atoms): 426 to 551 s each on 16 vCPUs (AMD EPYC).", "r²SCAN relaxation in our DFT code, 2 runs (98 to 145 atoms): 150 to 639 s each on 16 vCPUs (AMD EPYC).", "r²SCAN single point in our DFT code (98 atoms): 349 s on 16 vCPUs (Intel Xeon).", "r²SCAN single point in our DFT code (145 atoms): 167 s on 60 vCPUs (Intel Xeon)."]}